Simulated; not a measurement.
{"formula": "AgInSe2", "space_group": "I-42d", "property": "relaxed structure and ground state", "method": {"name": "HSEsol", "program": "dft", "in_general": "The crystal is relaxed with density functional theory in a plane-wave PAW code, using HSEsol, a hybrid of PBEsol with a quarter of exact exchange at short range, with spin. DFT starts from a learned potential's guess (PET-MAD or PET-OMat) where that lies near the starting structure, and from the starting structure too where the guess goes far. A few collinear magnetic orders are tried wherever a moment survives, and the relaxation keeps the starting symmetry unless such an order lowers it. All this is at 0 K, for perfectly ordered crystals, without zero-point energy, spin–orbit coupling, a Hubbard U or long-range dispersion forces. Here r²SCAN relaxes each crystal first and searches its magnetic orders. HSEsol then relaxes it again on a coarser k-mesh, and its energy is corrected to the usual mesh by the change that r²SCAN shows between the two. In HSE06, where we tested it, that leaves an error of about 2 meV per atom in an insulator, and up to 20 in a metal. Where both functionals give a crystal no moments and a gap of over 0.15 eV, and r²SCAN shows that the coarser mesh displaces its structure, that is corrected in the same way.", "caveats": ["HSEsol keeps HSE06's screening length, which HSE06's authors chose partly by its agreement with 13 solids' measured band gaps, and this crystal may have been among them."]}, "structure": {"cell": {"a": 6.083, "c": 11.749}, "sites": [["Ag", "4a", 0, 0, 0], ["In", "4b", 0, 0, 0.5], ["Se", "8d", 0.2564, 0.25, 0.125]], "relaxed_in": "HSEsol", "starting_structure": "a measured one from the Crystallography Open Database", "before_relaxation": {"space_group": "I-42d", "cell": {"a": 6.104, "c": 11.712}, "sites": [["Ag", "4a", 0, 0, 0], ["In", "4b", 0, 0, 0.5], ["Se", "8d", 0.2585, 0.25, 0.125]]}}, "values": {"volume_Å3_per_atom": 27.17, "density_g_per_cm3": 5.82, "formation_energy_eV_per_atom": -0.529, "band_gap_eV": 0.85, "least_direct_gap_eV": 0.85, "magnetic_order": "none"}, "measured": ["Measured at an unlisted temperature: a = 6.104 Å and c = 11.712 Å (Japanese Journal of Applied Physics 19, 85, 1980; COD 1509409). The relaxed volume is 0.4% smaller. In the measured cell, the relaxed fractional coordinates put every atom within 0.02 Å of its measured place."], "notes_on_the_results": {"notes": ["Relaxed AgInSe₂: space group I-42d, 8 atoms in the primitive cell, 27.17 Å³ per atom, 5.82 g/cm³", "Neighbours: Ag has 4 Se at 2.63 Å [AgSe₄ tetrahedron]. In has 4 Se at 2.58 Å [InSe₄ tetrahedron]. Se has 2 In at 2.58 Å and 2 Ag at 2.63 Å.", "Formation energy: −0.529 eV per atom, from fcc Ag (space group Fm-3m), tetragonal In (space group I4/mmm) and trigonal Se (space group P3_121).", "Magnetism: no moments. No lower state with moments came from a search in r²SCAN, or from a start with high spins in HSEsol.", "r²SCAN had relaxed the crystal to 28.09 Å³ per atom.", "Band gap (HSEsol): 0.85 eV, direct, at Γ. On this structure r²SCAN's gap is 0.45 eV, and direct."]}, "run_times": {"this_calculation": ["r²SCAN single point, 7 runs (8 atoms): from 7 s (75 k-points, light settings) to 30 s (75 k-points, spin-polarised) on 4 vCPUs (Intel Xeon), summing to 2.1 min.", "r²SCAN relaxation (8 atoms, 75 k-points, 4 steps): 41 s on 4 vCPUs (Intel Xeon).", "HSEsol single point, 6 runs (8 atoms): from 22 s (32 k-points) to 3.0 min (32 k-points, spin-polarised) on 16 vCPUs, summing to 5.5 min.", "PBEsol+U single point (8 atoms, 16 k-points, spin-polarised): 9 s on 4 vCPUs (Intel Xeon).", "HSEsol relaxation (8 atoms, 32 k-points, 4 steps): 81 s on 16 vCPUs (AMD EPYC).", "r²SCAN single point with band energies, 2 runs (8 atoms, 5×5×5 k-mesh): 15 s (bands at 3 k-points) and 43 s (bands at 70 k-points) on 4 vCPUs (Intel Xeon).", "Together these used 2.1 vCPU-hours."]}}